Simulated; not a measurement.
{"formula": "Tl3LaCe2Se6", "space_group": "C2/m", "property": "electric field gradients and quadrupole couplings", "method": {"name": "r²SCAN+rVV10", "program": "dft", "known_error": "In our tests on 74 crystals, none a known magnet or with a U, 83 quadrupole couplings lay typically 10% from the measured ones, but small ones can be far off, and in four salts with nearly degenerate d orbitals Fe's Mössbauer splittings were mostly 1.6 to 3 times too large."}, "notes": ["The gradients are for atoms at rest. Vzz is the tensor's principal value of largest size. A coupling is the size of eQVzz/h, for the isotope's tabulated quadrupole moment Q (Stone, IAEA, INDC(NDS)-0833, 2021). A site's number counts its element's sites in the structure's order.", "Spin–orbit coupling is left out, which can move the gradients at and beside Tl and Ce. In our tests it moved some heavy elements' by next to nothing, and Bi's in Bi₂Se₃ by over half.", "We haven't compared a gradient at Tl1 and Tl2 with measurement, so the known error doesn't cover it.", "The gradients are those of the magnetic state, whose order, uneven filling of the orbitals or slight distortion can give a site a gradient or an asymmetry that the structure's symmetry forbids. Where it makes a site's atoms differ, the largest is given. An NQR line leaves out the hyperfine field of that order, which would split it.", "The remaining notes are on the crystal's structure and ground state.", "r²SCAN leaves the 4f electron of trivalent Ce at the Fermi level, which can make an insulator a metal. A partly filled 4f shell has several states in r²SCAN, and a calculation can end in one that is up to 0.1 eV per atom above the lowest.", "With spin–orbit coupling a gap in r²SCAN+rVV10 is usually too narrow, so it needn't be nearer the real one than the gap without.", "r²SCAN+rVV10 can choose the wrong magnetic order, or give one to a crystal that really has none."], "caution": "The crystal's structure or ground state is in some doubt; see the notes after the results.", "values": {"sites": {"Tl1": {"Vzz_1e21_V_per_m2": -4.59, "asymmetry": 0.11}, "Tl2": {"Vzz_1e21_V_per_m2": -4.52, "asymmetry": 0.09}, "La": {"Vzz_1e21_V_per_m2": 3.87, "asymmetry": 0.06, "Vzz_axis": "at 57° to its shortest bond (to Se)", "isotope": "139La", "quadrupole_coupling_size_MHz": 19.3, "highest_NQR_line_MHz": 4.13}, "Ce": {"Vzz_1e21_V_per_m2": null}, "Se1": {"Vzz_1e21_V_per_m2": 2.54, "asymmetry": 0.02}, "Se2": {"Vzz_1e21_V_per_m2": 2.58, "asymmetry": 0.01}}}, "structure": {"cell": {"a": 7.539, "b": 13.059, "c": 8.018, "beta": 108.28}, "sites": [["Tl", "2a", 0, 0, 0], ["Tl", "4g", 0, 0.3337, 0], ["La", "2d", 0, 0.5, 0.5], ["Ce", "4h", 0, 0.1667, 0.5], ["Se", "4i", 0.2349, 0, 0.713], ["Se", "8j", 0.2394, 0.3319, 0.7138]], "relaxed_in": "r²SCAN+rVV10", "starting_structure": "a calculated one from the Alexandria database"}, "ground_state": {"method": "r²SCAN+rVV10", "program": "dft", "energy_above_hull_meV_per_atom": 0, "magnetic_order": "antiferromagnetic"}, "notes_on_the_results": {"notes": ["In 10²¹ V/m², Vzz comes out as +2.7 (asymmetry 0.04) at Ce. That isn't given as a value, since the f shell may be partly filled, and this calculation can't be relied on for which of its orbitals are filled.", "The remaining notes are on the crystal's structure and ground state.", "Beside the open 4f shell of trivalent Ce, the gap in r²SCAN+rVV10 usually opens at the 4f levels, and one of this size was typically a third of HSE06's in our tests."]}, "run_times": {"this_property": ["r²SCAN+rVV10 single point with electric field gradients (12 atoms, 108 k-points, spin-polarised): 5.8 min on 16 vCPUs (Intel Xeon)."]}}